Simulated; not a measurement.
{"formula": "CsNaNpTe3", "space_group": "P2_1/m", "property": "Mössbauer parameters", "of": {"nucleus": "237Np"}, "method": {"name": "r²SCAN+rVV10", "program": "dft", "known_error": "In our tests its isomer shifts missed 6 measured ones by 6 mm/s on average, of a range of 92."}, "notes": ["The parameters are for atoms at rest. They are calculated with harder PAW data than usual. Velocities are for the γ ray of 59.54 keV. The coupling is eQVzz, for the ground level's tabulated quadrupole moment Q of +3886 mb (Stone, IAEA, INDC(NDS)-0833, 2021).", "The isomer shift is against NpAl₂, from the density at the nucleus by a straight line that is fitted to the measured shifts of 6 sites. So few sites, of which only one is in a metal, make the known error itself unsure. The one of Np(VI) was missed by 16 mm/s when it was left out of the fit. We haven't compared this nucleus's calculated couplings with measured ones.", "Spin–orbit coupling is left out, which can move the gradients at and beside Np and Te. In our tests it moved some heavy elements' by next to nothing, and Bi's in Bi₂Se₃ by over half.", "The gradients are those of the magnetic state, whose order, uneven filling of the orbitals or slight distortion can give a site a gradient or an asymmetry that the structure's symmetry forbids.", "The remaining notes are on the crystal's structure and ground state.", "A partly filled 5f shell has several states in r²SCAN, and a calculation can end in one that is up to 0.1 eV per atom above the lowest, with another gap and another ranking of the magnetic orders.", "The ground state's moments on neptunium are the spins alone, without the orbital moments that spin–orbit coupling brings. The real moments on neptunium, and their order, may be quite different, or they may vanish.", "With moments on an open 5f shell, the gap in r²SCAN+rVV10 was typically one to two thirds of HSE06's in our tests, both without spin–orbit coupling, which may narrow them.", "r²SCAN+rVV10 can choose the wrong magnetic order, or give one to a crystal that really has none."], "caution": "The crystal's structure or ground state is in some doubt; see the notes after the results.", "values": {"sites": {"Np": {"isomer_shift_mm_per_s": 4, "quadrupole_coupling_mm_per_s": null}}}, "structure": {"cell": {"a": 9.654, "b": 4.668, "c": 11.012, "beta": 108.1}, "sites": [["Cs", "2e", 0.2337, 0.25, 0.2717], ["Na", "2e", 0.0712, 0.25, 0.6025], ["Np", "2e", 0.6818, 0.25, 0.1453], ["Te", "2e", 0.1199, 0.25, 0.8842], ["Te", "2e", 0.532, 0.25, 0.8554], ["Te", "2e", 0.749, 0.25, 0.431]], "relaxed_in": "r²SCAN+rVV10", "starting_structure": "a calculated one from the Alexandria database"}, "ground_state": {"method": "r²SCAN+rVV10", "program": "dft", "energy_above_hull_meV_per_atom": 98, "magnetic_order": "antiferromagnetic", "kind_of_order_is_decided_in_this_method": false}, "notes_on_the_results": {"notes": ["At Np the calculation gives a quadrupole coupling eQVzz of +21.66 mm/s, from Vzz = +11.1 at 84° to its shortest bond (to Te) and η = 0.15, with Vzz in 10²¹ V/m².", "No quadrupole coupling is given as a value, since the f shell may be partly filled, and this calculation can't be relied on for which of its orbitals are filled.", "No hyperfine field is given, since at Np it usually comes mostly from the 5f electrons' orbital moment, which needs spin–orbit coupling.", "The remaining notes are on the crystal's structure and ground state.", "The magnetic order is undecided, since the states that were compared may fill their orbitals differently.", "An earlier run with moments ended about 22 meV per atom below the ground state that is given, in a state of the electrons that the final runs didn't find again. So the crystal's energy is probably too high by about that, and the differences between its magnetic orders are in doubt.", "The ground state's band edges weren't searched for again with spin–orbit coupling, so its gap with that may be too wide."]}, "run_times": {"this_property": ["r²SCAN+rVV10 single point with electric field gradients, with its SCF unconverged (24 atoms, 96 k-points, spin-polarised, 800 eV cutoff): 56 min on 32 vCPUs (Intel Xeon).", "r²SCAN+rVV10 single point with electric field gradients (24 atoms, 96 k-points, spin-polarised, 800 eV cutoff): 57 min on 32 vCPUs (Intel Xeon).", "Together these used 60 vCPU-hours."]}}